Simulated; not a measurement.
{"formula": "LaInSnBi", "space_group": "Pmmm", "property": "relaxed structure and formation energy", "method": {"name": "r²SCAN+rVV10", "program": "dft"}, "notes": ["A learned potential took the relaxation's first steps, and DFT finished it. No distortion of lower symmetry was looked for, except any that an order of spins or orbitals brings, so the crystal may be unstable against one.", "The values with spin–orbit coupling rest on a further run, with no atom moved. All the others leave it out.", "The hull is built from a list of measured and predicted phases of these elements, in the same method. Most of those were relaxed by a learned potential and then loosely by DFT, which in a few left the potential's cell as it was.", "Without spin–orbit coupling, which lowers free atoms of Tl, Pb, Bi and Po, the cohesive energy is too high.", "The states at the Fermi level are averaged over about 0.1 eV.", "Our list of phases has no other structure of this formula, so none was compared."], "structure": {"cell": {"a": 4.729, "b": 4.873, "c": 4.912}, "sites": [["La", "1a", 0, 0, 0], ["In", "1g", 0, 0.5, 0.5], ["Sn", "1d", 0.5, 0, 0.5], ["Bi", "1f", 0.5, 0.5, 0]], "relaxed_in": "r²SCAN+rVV10", "before_relaxation": {"source": "a calculated one from the Alexandria database", "space_group": "Pmmm", "cell": {"a": 4.749, "b": 4.916, "c": 4.978}, "sites": [["La", "1a", 0, 0, 0], ["In", "1g", 0, 0.5, 0.5], ["Sn", "1d", 0.5, 0, 0.5], ["Bi", "1f", 0.5, 0.5, 0]]}}, "values": {"formation_energy_eV_per_atom": -0.629, "energy_above_hull_meV_per_atom": 24, "cohesive_energy_eV_per_atom": 3.85, "band_gap_eV": 0.0, "states_at_fermi_level_per_eV_per_atom": 0.47, "unenhanced_sommerfeld_coefficient_mJ_per_K2_per_mol_of_atoms": 1.11, "density_g_per_cm3": 8.53, "volume_Å3_per_atom": 28.3, "magnetic_order": "none", "formation_energy_with_spin_orbit_eV_per_atom": -0.627, "band_gap_with_spin_orbit_eV": 0.0, "states_at_fermi_level_with_spin_orbit_per_eV_per_atom": 0.45, "dimensions_of_bonding": 3, "is_polar": false, "nearest_neighbours_Å": {"In–Sn": 3.4, "La–Bi": 3.4}, "neighbours": {"La": "4 Bi at 3.40 Å, 4 Sn at 3.41 Å and 4 In at 3.46 Å [cuboctahedron]", "In": "4 Sn at 3.40 Å, 4 Bi at 3.41 Å and 4 La at 3.46 Å", "Sn": "4 In at 3.40 Å, 4 La at 3.41 Å and 4 Bi at 3.46 Å [cuboctahedron]", "Bi": "4 La at 3.40 Å, 4 In at 3.41 Å and 4 Sn at 3.46 Å [cuboctahedron]"}, "lowest_mixture_of_other_formulas": [{"formula": "LaInSn2", "space_group": "P4/mmm", "share_of_atoms": 0.5, "formation_energy_eV_per_atom": -0.634, "structure_is_from": "OQMD"}, {"formula": "InBi", "space_group": "F-43m", "share_of_atoms": 0.25, "formation_energy_eV_per_atom": -0.04, "structure_is_from": "the Materials Project"}, {"formula": "LaBi", "space_group": "Fm-3m", "share_of_atoms": 0.25, "formation_energy_eV_per_atom": -1.305, "structure_is_from": "the Materials Project"}], "energy_above_that_mixture_meV_per_atom": 24}, "notes_on_the_results": {"notes": ["The formation energy is relative to double hcp La, fcc In, grey Sn and rhombohedral Bi.", "The InBi in the mixture lies 13 meV per atom below a measured form, which is in space group P4/nmm (COD 9008957).", "No lower state came from starting with parallel or opposed spins."], "on_the_method": {"known_error": "On compounds with a large volume per atom in our tests, it missed measured formation enthalpies by 0.06 eV per atom and volumes by 1.7% on average. Its competing phases and elements may have used any of our builds. Put on one zero, their energies agreed within 0.13 meV per atom in nine of ten, but about one magnetic run in fifty ended in another state."}}, "run_times": {"relaxation_and_ground_state": ["The learned potential PET-MAD, first guess at the structure, which DFT may not use (4 atoms): 13 s on 4 vCPUs (AMD EPYC).", "r²SCAN+rVV10 single point, 11 runs: from 6 s (4 atoms, 288 k-points, light settings) to 17 s (8 atoms, 144 k-points, spin-polarised, light settings) on 4 vCPUs (AMD EPYC), summing to 1.8 min.", "r²SCAN+rVV10 relaxation (4 atoms, 320 k-points, 4 steps): 14 s on 4 vCPUs (AMD EPYC).", "r²SCAN+rVV10 relaxation (4 atoms, 1,764 k-points, 5 steps): 16 s on 16 vCPUs (AMD EPYC).", "r²SCAN+rVV10 single point with band energies (4 atoms, 392 k-points, bands at 325 k-points): 6 s on 16 vCPUs (AMD EPYC).", "r²SCAN+rVV10 single point with density of states (4 atoms, 1,296 k-points): 10 s on 16 vCPUs (AMD EPYC).", "r²SCAN+rVV10+SOC single point with density of states (4 atoms, 1,296 k-points): 20 s on 16 vCPUs (AMD EPYC).", "Together these used 23 vCPU-minutes."]}}